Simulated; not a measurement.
{"step": "SiHCH2CHCH2* → SiCH2CHCH2* + H*", "face": "δ-Ni₂Si(100)", "about": "Part of a network of reactions for the thermal atomic layer deposition of Ni2Si on itself. The slab was cut from the crystal at rev-vdW-DF2's lattice (a = 5.016, b = 3.715, c = 7.040 Å), and is 6.9 Å thick, with its lowest 44% of atoms held and Ni outermost. In rev-vdW-DF2 it had the lowest surface energy, by only 1 to 3%, of 57 endings of 9 low-index faces that aren't polar, each in its smallest cell, at chemical potentials midway between those of the film's equilibria with its two neighbouring solids. In rev-vdW-DF2's tests of this slab with Cl, CO and an adatom, a finer k-mesh than the energies' moved an energy of adsorption by up to 0.007 eV (0.5%), a wider cell (where the site was the same) by 0.009 eV (0.7%), and more held layers by 0.07 eV (5.0%), where the percentages are of those energies' mean size. The film is taken to be this form of the crystal, though it may grow in another, or be amorphous.", "method": "Plane-wave PAW DFT in our DFT code. rev-vdW-DF2 made the structures and vibrations, from starts that learned potentials proposed, and r²SCAN+rVV10, optB88-vdW and RPBE are single points on those structures. optB88-vdW is close kin to rev-vdW-DF2, so their agreement shows little, and RPBE has no dispersion, so it binds large fragments too weakly. A star marks what is adsorbed. Each fragment is alone in its cell on a clean face, where a film that grows is crowded and rough. Energies are electronic, with no zero-point energy unless they say so. The slab is Ni48Si24, with its lowest 32 atoms held, in a cell of 1.05 nm² by 22.5 Å, with a dipole correction. Its k-mesh is 2×2 shifted for structures and 3×3 for energies, which are extrapolated from a Gaussian smearing of 0.2 eV. Each energy had a search for lower electronic states. rev-vdW-DF2's also tested for a magnet, and the other methods have spin only where it found one. Wavenumbers are with the slab held still, so by the reduced mass the stretch of a bond to one of its atoms is too low, by up to about half where that atom is much the lighter. Reactants and products are each at their lowest found, and apart, from runs that aren't among those timed here. Atoms count as bonded within 1.22 times the sum of their covalent radii plus 0.1 Å, and hollows of different stacking aren't told apart.", "search": "The learned potential PET-MAD began 18 scans and 40 guesses with the bonds half made, and refined the lowest, which it also tried at 24 other places. Another learned potential climbed from 32 copies of the lowest tops. DFT tried 3 of the lowest paths, and a lower one may exist. Moves between sites and conformers are taken to be faster than the step. One calculator jumped between all these structures, which is the likely cause of any warning on its trajectory's energy.", "known_errors": ["Against 15 barriers of small molecules on Ru, Rh, Ir and NiAl, derived from measurements (three are those of functionals that match molecular beams, one of them RPBE), the mean absolute error was 0.41 eV (46% of the mean size) in rev-vdW-DF2, 0.50 (55%) in r²SCAN+rVV10, 0.35 (39%) in optB88-vdW and 0.16 (18%) in RPBE. On average rev-vdW-DF2 put the 7 from the gas 0.56 eV (77%) too low, the 5 splittings on the surface 0.29 eV (31%) too low and the 3 recombinations 0.28 eV (22%) too high. In rev-vdW-DF2, 29 differences between them of over 0.2 eV (0.87 on average) were 58% off, and 86% had the right sign. So rev-vdW-DF2 missed our pass mark (0.2 eV and 25%, with differences under 50% off and 85% right in sign). RPBE met it. Trends between faces are barely tested. No measured case had a halogen, a precursor or a large ligand, or was on Mo or a silicide.", "A random 162 steps were searched again on PET-MAD alone, about three times as hard and from another seed. In rev-vdW-DF2 its top was over 0.1 eV lower (about 14% of a typical barrier) in 24, and that much higher in 11. Only 10 of the lower ones were converged saddles that lead to the products, and those were at most 0.5 eV lower.", "As a test of the program alone, VASP made r²SCAN+rVV10 single points on the same structures for 1099 steps of smaller fragments without spin. Its barriers differed from our DFT code's by a mean 0.004 eV (0.6% of their mean size), and by at most 0.03."], "outcome": "The top is a saddle that was converged on DFT's forces, with a negative curvature along its mode. DFT relaxations from its two sides gave the structures before and after it. Those could stop at 0.05 eV/Å, so either may be a shelf and no true minimum.", "top_above_the_reactants_eV": {"rev-vdW-DF2": 0.29, "r²SCAN+rVV10": 0.28, "optB88-vdW": 0.32, "RPBE": 0.2, "range": "0.12 eV, 44% of their mean size (0.04 eV without RPBE)"}, "reaction_energy_eV": {"rev-vdW-DF2": -0.08, "r²SCAN+rVV10": -0.15, "optB88-vdW": -0.02, "RPBE": -0.14, "range": "0.13 eV, of values near zero (0.13 eV without RPBE)", "signs": "too near zero to tell"}, "rates": {"about": "By transition-state theory, at kT/h over the highest in free energy of the top and the two sides, with no tunnelling, diffusion or count of equivalent paths. Where two fragments meet, a constant is per site, and is to be multiplied by both coverages. The adsorbate's atoms vibrate harmonically on a rigid slab, with imaginary modes and those under 50 cm⁻¹ raised to that, which understates the entropy of what is loosely bound.", "°C": [200, 300, 400], "forward": {"rev-vdW-DF2_zero_point_change_to_the_top_eV": -0.05, "rev-vdW-DF2_prefactor_over_the_top_at_300_°C_per_s": "3.3e+13", "log10_rate_constant_per_s": {"rev-vdW-DF2": [10.9, 11.5, 11.8], "r²SCAN+rVV10": [11.0, 11.5, 11.9], "optB88-vdW": [10.5, 11.1, 11.5], "RPBE": [11.8, 12.2, 12.4], "range": [1.3, 1.1, 0.9], "range_without_RPBE": [0.5, 0.4, 0.4]}}, "backward": {"rev-vdW-DF2_zero_point_change_to_the_top_eV": -0.03, "rev-vdW-DF2_prefactor_over_the_top_at_300_°C_per_s": "1.7e+13", "log10_rate_constant_per_s": {"rev-vdW-DF2": [9.6, 10.3, 10.8], "r²SCAN+rVV10": [9.0, 9.8, 10.3], "optB88-vdW": [9.8, 10.4, 10.9], "RPBE": [9.8, 10.5, 10.9], "range": [0.8, 0.7, 0.6], "range_without_RPBE": [0.8, 0.6, 0.6]}}}, "in_rev-vdW-DF2": {"apart": {"SiHCH2CHCH2*": "C to 1 Ni (×2); Si to 3 Ni and 3 Si; H to 1 Ni", "SiCH2CHCH2*": "C to 1 Ni (×2); Si to 4 Ni and 3 Si", "H*": "H to 2 Ni"}, "along_the_path": {"before": {"eV_against_the_top_on_the_structures_mesh": -0.15, "parting_Si9–H10_Å": 1.72, "bonded": "C to 1 Ni (×2); Si to 2 Ni and 1 Si; H to 1 Ni"}, "top": {"eV_against_the_top_on_the_structures_mesh": 0.0, "parting_Si9–H10_Å": 2.71, "bonded": "C to 1 Ni (×2); Si to 4 Ni and 1 Si; H to 1 Ni"}, "after": {"eV_against_the_top_on_the_structures_mesh": -0.06, "parting_Si9–H10_Å": 3.21, "bonded": "C to 1 Ni (×2); Si to 4 Ni and 1 Si; H to 1 Ni and 1 Si"}}, "at_the_top": {"bonds_to_the_slab_Å": {"C1–Ni(s)": [2.09], "C4–Ni(s)": [2.12], "Si9–Ni(s)": [2.28, 2.32, 2.54, 2.68], "Si9–Si(s)": [2.39], "H10–Ni(s)": [1.5]}, "own_bonds_Å": {"C1–C4": 1.4, "C4–C6": 1.51, "C6–Si9": 1.9}, "bader_charge_e": 0.04, "bader_charges_e": {"C1": -0.13, "C4": -0.09, "C6": -0.64, "Si9": 0.87}, "work_function_eV": {"clean": 4.95, "with_it": 4.36}, "d_band_centre_of_the_bonded_atoms_when_clean_eV": -1.48, "largest_move_of_a_slab_atom_Å": 0.73, "wavenumbers_cm-1": "241i 86 100 126 163 201 272 318 345 394 433 662 696 742 868 895 905 998 1072 1141 1230 1363 1381 1477 1825 2957 3021 3028 3055 3117", "structure_Å": "C1 0.00 0.00 2.00; H2 -1.05 0.21 2.20; H3 0.30 -1.05 2.01; C4 0.96 0.99 2.22; H5 2.01 0.68 2.29; C6 0.64 2.39 2.68; H7 -0.19 2.42 3.41; H8 1.52 2.90 3.10; Si9 0.11 3.15 1.02; H10 -2.49 2.44 1.28; Ni(s) 0.54 0.81 0.14; Si(s) 0.17 2.88 -1.35; Ni(s) 2.25 2.61 -0.50; Ni(s) -0.23 4.95 -0.40; Ni(s) -1.96 3.13 0.06"}}, "run_times": ["a search for a fragment's poses with the learned potential PET-MAD (82 atoms): 886 s on 16 vCPUs (AMD EPYC).", "a search for a step's saddles with the learned potential PET-MAD (82 atoms): 1,343 s on 16 vCPUs (AMD EPYC).", "rev-vdW-DF2 search for a saddle and its ends in our DFT code, with the learned potential PET-MAD choosing the steps (82 atoms): 479 s on 16 vCPUs (AMD EPYC).", "rev-vdW-DF2 relaxation of a slab in our DFT code (72 atoms): 23 s on 16 vCPUs (AMD EPYC).", "rev-vdW-DF2 single point on a slab in our DFT code, with a search for lower electronic states, 3 runs (72 to 82 atoms): 21 to 229 s each on 16 vCPUs (AMD EPYC).", "r²SCAN+rVV10 single point on a slab in our DFT code, with a search for lower electronic states, 2 runs (72 to 82 atoms): 89 to 413 s each on 16 vCPUs (AMD EPYC, Intel Xeon).", "optB88-vdW single point on a slab in our DFT code, with a search for lower electronic states, 2 runs (72 to 82 atoms): 32 to 67 s each on 16 vCPUs (AMD EPYC).", "RPBE single point on a slab in our DFT code, with a search for lower electronic states, 2 runs (72 to 82 atoms): 26 to 31 s each on 16 vCPUs (AMD EPYC).", "searches for saddles and their ends with a learned potential, and not DFT (82 atoms): 22 s on one shared H100.", "rev-vdW-DF2 force constants of an adsorbate by finite differences in our DFT code, 2 runs (82 atoms): 367 to 589 s each on 16 vCPUs (AMD EPYC)."]}